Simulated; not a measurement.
{"step": "C2H6* → 2 CH3*", "face": "Rh(111)", "about": "Part of a network of reactions for the thermal atomic layer deposition of Rh on itself. The slab was cut from the crystal at rev-vdW-DF2's lattice (a = 3.811 Å), and is 6.6 Å thick, with its lowest 50% of atoms held. In rev-vdW-DF2's tests of this slab with Cl, CO and an adatom, a finer k-mesh than the energies' moved an energy of adsorption by up to 0.01 eV (0.6%), a wider cell (where the site was the same) by 0.04 eV (2.1%), and more held layers by 0.06 eV (3.0%), where the percentages are of those energies' mean size. The clean slab has no moment in rev-vdW-DF2, but r²SCAN+rVV10 has a magnetic state that is 3 meV an atom lower, which isn't used.", "method": "Plane-wave PAW DFT in our DFT code. rev-vdW-DF2 made the structures and vibrations, from starts that learned potentials proposed, and r²SCAN+rVV10, optB88-vdW and RPBE are single points on those structures. optB88-vdW is close kin to rev-vdW-DF2, so their agreement shows little, and RPBE has no dispersion, so it binds large fragments too weakly. A star marks what is adsorbed. Each fragment is alone in its cell on a clean face, where a film that grows is crowded and rough. Energies are electronic, with no zero-point energy unless they say so. The slab is Rh64, with its lowest 32 atoms held, in a cell of 1.01 nm² by 25 Å, with a dipole correction. Its k-mesh is 2×2 shifted for structures and 3×3 shifted for energies, which are extrapolated from a Gaussian smearing of 0.2 eV. Each energy had a search for lower electronic states. rev-vdW-DF2's also tested for a magnet, and the other methods have spin only where it found one. Wavenumbers are with the slab held still, so by the reduced mass the stretch of a bond to one of its atoms is too low, by up to about half where that atom is much the lighter. Reactants and products are each at their lowest found, and apart, from runs that aren't among those timed here. Free molecules and solids were relaxed in rev-vdW-DF2 too, in cells and meshes of their own, and each method has one cutoff for them and the slab. Atoms count as bonded within 1.22 times the sum of their covalent radii plus 0.1 Å, and hollows of different stacking aren't told apart.", "search": "The learned potential PET-MAD began 18 scans and 40 guesses with the bonds half made, and refined the lowest, which it also tried at 24 other places. Another learned potential climbed from 32 copies of the lowest tops. DFT tried 2 of the lowest paths, and a lower one may exist. Moves between sites and conformers are taken to be faster than the step. One calculator jumped between all these structures, which is the likely cause of any warning on its trajectory's energy.", "known_errors": ["Against 15 barriers of small molecules on Ru, Rh, Ir and NiAl, derived from measurements (three are those of functionals that match molecular beams, one of them RPBE), the mean absolute error was 0.41 eV (46% of the mean size) in rev-vdW-DF2, 0.50 (55%) in r²SCAN+rVV10, 0.35 (39%) in optB88-vdW and 0.16 (18%) in RPBE. On average rev-vdW-DF2 put the 7 from the gas 0.56 eV (77%) too low, the 5 splittings on the surface 0.29 eV (31%) too low and the 3 recombinations 0.28 eV (22%) too high. In rev-vdW-DF2, 29 differences between them of over 0.2 eV (0.87 on average) were 58% off, and 86% had the right sign. So rev-vdW-DF2 missed our pass mark (0.2 eV and 25%, with differences under 50% off and 85% right in sign). RPBE met it. Trends between faces are barely tested. No measured case had a halogen, a precursor or a large ligand, or was on Mo or a silicide.", "A random 162 steps were searched again on PET-MAD alone, about three times as hard and from another seed. In rev-vdW-DF2 its top was over 0.1 eV lower (about 14% of a typical barrier) in 24, and that much higher in 11. Only 10 of the lower ones were converged saddles that lead to the products, and those were at most 0.5 eV lower.", "As a test of the program alone, VASP made r²SCAN+rVV10 single points on the same structures for 1099 steps of smaller fragments without spin. Its barriers differed from our DFT code's by a mean 0.004 eV (0.6% of their mean size), and by at most 0.03."], "outcome": "The top is a saddle that was converged on DFT's forces, with a negative curvature along its mode. DFT relaxations from its two sides gave the structures before and after it. Those could stop at 0.05 eV/Å, so either may be a shelf and no true minimum.", "top_above_the_reactants_eV": {"rev-vdW-DF2": 1.96, "r²SCAN+rVV10": 1.96, "optB88-vdW": 2.07, "RPBE": 2.35, "range": "0.39 eV, 19% of their mean size (0.11 eV without RPBE)"}, "top_above_the_free_molecule_eV": {"rev-vdW-DF2": 1.67, "r²SCAN+rVV10": 1.56, "optB88-vdW": 1.72, "RPBE": 2.57, "range": "1.01 eV, 54% of their mean size (0.16 eV without RPBE)", "signs": "agree"}, "reaction_energy_eV": {"rev-vdW-DF2": 0.23, "r²SCAN+rVV10": 0.02, "optB88-vdW": 0.47, "RPBE": 0.87, "range": "0.85 eV, 214% of their mean size (0.45 eV without RPBE)", "signs": "too near zero to tell"}, "rates": {"about": "By transition-state theory, at kT/h over the highest in free energy of the top and the two sides, with no tunnelling, diffusion or count of equivalent paths. Where two fragments meet, a constant is per site, and is to be multiplied by both coverages. The adsorbate's atoms vibrate harmonically on a rigid slab, with imaginary modes and those under 50 cm⁻¹ raised to that, which understates the entropy of what is loosely bound.", "°C": [200, 300, 400], "forward": {"rev-vdW-DF2_zero_point_change_to_the_top_eV": -0.18, "rev-vdW-DF2_prefactor_over_the_top_at_300_°C_per_s": "1.2e+11", "log10_rate_constant_per_s": {"rev-vdW-DF2": [-7.9, -4.6, -2.2], "r²SCAN+rVV10": [-7.9, -4.6, -2.2], "optB88-vdW": [-9.1, -5.5, -3.0], "RPBE": [-12.0, -8.0, -5.1], "range": [4.1, 3.4, 2.9], "range_without_RPBE": [1.2, 0.9, 0.8]}}, "backward": {"rev-vdW-DF2_zero_point_change_to_the_top_eV": 0.05, "rev-vdW-DF2_prefactor_over_the_top_at_300_°C_per_s": "1.1e+13", "log10_rate_constant_per_s": {"rev-vdW-DF2": [-5.8, -2.5, -0.2], "r²SCAN+rVV10": [-8.1, -4.4, -1.8], "optB88-vdW": [-4.4, -1.4, 0.8], "RPBE": [-3.1, -0.3, 1.6], "range": [5.0, 4.1, 3.4], "range_without_RPBE": [3.7, 3.0, 2.6]}}, "from_the_gas": {"about": "Of an ideal gas that is trapped at every collision, and then either leaves or takes this step, on 15 sites a nm².", "collisions_per_site_and_s_at_10_Pa": [15000.0, 13000.0, 12000.0], "log10_chance_per_collision": {"rev-vdW-DF2": [-19.1, -16.2, -14.1], "r²SCAN+rVV10": [-18.0, -15.2, -13.3], "optB88-vdW": [-19.7, -16.7, -14.5], "RPBE": [-28.7, -24.1, -20.8], "range": [10.7, 8.9, 7.5], "range_without_RPBE": [1.7, 1.5, 1.2]}}}, "in_rev-vdW-DF2": {"apart": {"C2H6*": "no bond to the slab", "CH3*": "C to 3 Rh"}, "along_the_path": {"before": {"eV_against_the_top_on_the_structures_mesh": -1.92, "parting_C1–C5_Å": 1.52, "bonded": "no bond to the slab"}, "top": {"eV_against_the_top_on_the_structures_mesh": 0.0, "parting_C1–C5_Å": 1.88, "bonded": "C to 1 Rh (×2); H to 1 Rh (×2)"}, "after": {"eV_against_the_top_on_the_structures_mesh": -1.37, "parting_C1–C5_Å": 2.84, "bonded": "C to 2 Rh (×2); H to 1 Rh (×2)"}}, "at_the_top": {"bonds_to_the_slab_Å": {"C1–Rh(s)": [2.15], "H4–Rh(s)": [1.9], "C5–Rh(s)": [2.15], "H8–Rh(s)": [1.91]}, "own_bonds_Å": {"C1–H2": 1.1, "C1–H3": 1.09, "C1–H4": 1.18, "C1–C5": 1.88, "C5–H6": 1.09, "C5–H7": 1.1, "C5–H8": 1.18}, "bader_charge_e": -0.01, "bader_charges_e": {"C1": -0.13, "H2": 0.06, "H3": 0.05, "H4": 0.02, "C5": -0.13, "H6": 0.05, "H7": 0.06, "H8": 0.02}, "work_function_eV": {"clean": 5.43, "with_it": 4.64}, "d_band_centre_of_the_bonded_atoms_when_clean_eV": -1.77, "largest_move_of_a_slab_atom_Å": 0.38, "wavenumbers_cm-1": "594i 105 111 129 273 283 345 361 721 738 832 865 1179 1195 1275 1286 1354 1374 2023 2076 2973 2985 3064 3076", "structure_Å": "C1 0.00 0.00 2.31; H2 0.68 0.35 3.10; H3 -0.73 -0.72 2.69; H4 0.78 -0.62 1.68; C5 -0.92 1.64 2.33; H6 -0.19 2.32 2.77; H7 -1.64 1.26 3.07; H8 -1.65 2.30 1.69; Rh(s) -0.45 0.84 0.38; Rh(s) 0.90 -1.51 0.00; Rh(s) -1.82 3.19 0.00"}}, "notes": ["In RPBE the reactant lies above the free molecule at this structure, so that method's rates here mean little.", "No barrier was sought between the gas and its adsorbed state."], "run_times": ["a search for a fragment's poses with the learned potential PET-MAD (72 atoms): 104 s on 16 vCPUs (AMD EPYC).", "a search for a step's saddles with the learned potential PET-MAD (72 atoms): 1,254 s on 16 vCPUs (AMD EPYC).", "rev-vdW-DF2 search for a saddle and its ends in our DFT code, with the learned potential PET-MAD choosing the steps (72 atoms): 582 s on 16 vCPUs (AMD EPYC).", "rev-vdW-DF2 relaxation of a slab in our DFT code (64 atoms): 27 s on 16 vCPUs (AMD EPYC).", "rev-vdW-DF2 single point on a slab in our DFT code, with a search for lower electronic states, 3 runs (64 to 72 atoms): 18 to 253 s each on 16 vCPUs (AMD EPYC).", "r²SCAN+rVV10 single point on a slab in our DFT code, with a search for lower electronic states, 2 runs (64 to 72 atoms): 101 to 171 s each on 16 vCPUs (AMD EPYC).", "optB88-vdW single point on a slab in our DFT code, with a search for lower electronic states, 2 runs (64 to 72 atoms): 40 to 81 s each on 16 vCPUs (AMD EPYC).", "RPBE single point on a slab in our DFT code, with a search for lower electronic states, 2 runs (64 to 72 atoms): 29 to 50 s each on 16 vCPUs (AMD EPYC).", "searches for saddles and their ends with a learned potential, and not DFT (72 atoms): 20 s on one shared H100.", "rev-vdW-DF2 force constants of an adsorbate by finite differences in our DFT code, 2 runs (72 atoms): 279 to 307 s each on 16 vCPUs (AMD EPYC)."]}